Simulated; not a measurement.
{"formula": "La3Cu2In7", "space_group": "Cmmm", "property": "relaxed structure and formation energy", "method": {"name": "r²SCAN", "program": "dft", "known_error": "On alloys and other crystals with few anions or none in our tests, it missed measured formation enthalpies by 0.05 eV per atom and volumes by 1.5% on average. Its competing phases and elements may have used any of our builds. Put on one zero, their energies agreed within 0.13 meV per atom in nine of ten, but about one magnetic run in fifty ended in another state."}, "notes": ["A learned potential took the relaxation's first steps, and DFT finished it. No distortion of lower symmetry was looked for, except any that an order of spins or orbitals brings, so the crystal may be unstable against one.", "The hull is built from a list of measured and predicted phases of these elements, in the same method. Most of those were relaxed by a learned potential and then loosely by DFT, which in a few left the potential's cell as it was.", "In our tests the cohesive energies of 22 transition metals missed by 0.4 eV per atom on average, and a compound carries its elements' errors in proportion.", "The states at the Fermi level are averaged over about 0.1 eV.", "A label such as La1 counts that element's sites, in the structure's order.", "The formation energy is relative to double hcp La, fcc Cu and tetragonal In.", "Our list of phases has no other structure of this formula, so none was compared."], "values": {"formation_energy_eV_per_atom": -0.512, "energy_above_hull_meV_per_atom": 28, "cohesive_energy_eV_per_atom": 3.54, "band_gap_eV": 0.0, "states_at_fermi_level_per_eV_per_atom": 0.54, "unenhanced_sommerfeld_coefficient_mJ_per_K2_per_mol_of_atoms": 1.26, "density_g_per_cm3": 7.35, "volume_Å3_per_atom": 25.35, "magnetic_order": "none", "dimensions_of_bonding": 3, "is_polar": false, "nearest_neighbours_Å": {"Cu–In": 2.56, "La–In": 3.26}, "neighbours": {"La1": "12 In (4 at 3.26, 4 at 3.38 and 4 at 3.40 Å)", "La2": "10 In at 3.44 to 3.60 Å and 4 Cu at 3.57 Å", "Cu": "5 In (1 at 2.56, 2 at 2.64 and 2 at 2.65 Å) and 4 La at 3.57 Å", "In1": "4 La at 3.26 Å and 8 In at 3.39 Å [cuboctahedron]", "In2": "1 Cu at 2.56 Å, 2 In at 2.82 Å and 6 La (4 at 3.44 and 2 at 3.56 Å)", "In3 and In4": "2 Cu at 2.64 to 2.65 Å (121 to 122° apart), 6 In at 3.26 to 3.39 Å and 4 La at 3.38 to 3.60 Å [distorted cuboctahedron]"}, "lowest_mixture_of_other_formulas": [{"formula": "LaCuIn3", "space_group": "I4mm", "share_of_atoms": 0.486, "formation_energy_eV_per_atom": -0.489, "structure_is_by_analogy": true}, {"formula": "LaIn2", "space_group": "Imma", "share_of_atoms": 0.417, "formation_energy_eV_per_atom": -0.67, "structure_is_from": "the Materials Project"}, {"formula": "LaCu5In", "space_group": "Pnnm", "share_of_atoms": 0.097, "formation_energy_eV_per_atom": -0.233, "structure_is_from": "the Materials Project"}], "energy_above_that_mixture_meV_per_atom": 28}, "structure": {"cell": {"a": 4.631, "b": 28.56, "c": 4.601}, "sites": [["La", "2a", 0, 0, 0], ["La", "4j", 0, 0.3168, 0.5], ["Cu", "4i", 0, 0.1322, 0], ["In", "2c", 0.5, 0, 0.5], ["In", "4i", 0, 0.2218, 0], ["In", "4i", 0, 0.4129, 0], ["In", "4j", 0, 0.0869, 0.5]], "relaxed_in": "r²SCAN", "before_relaxation": {"source": "a calculated one from the Alexandria database", "space_group": "P2/m", "cell": {"a": 4.678, "b": 4.636, "c": 14.486, "beta": 99.21}, "sites": [["La", "1a", 0, 0, 0], ["La", "2n", 0.3168, 0.5, 0.6338], ["Cu", "2m", 0.1299, 0, 0.2642], ["In", "1e", 0.5, 0.5, 0], ["In", "2m", 0.222, 0, 0.4437], ["In", "2m", 0.4147, 0, 0.8267], ["In", "2n", 0.0854, 0.5, 0.173]]}}, "notes_on_the_results": {"notes": ["The crystal's relaxation began in space group P2/m with 12 atoms in the primitive cell, and ended within 0.03 Å of the higher symmetry of space group Cmmm.", "The relaxed crystal is itself among the listed phases, one from Alexandria.", "No lower state came from starting with parallel or opposed spins."]}, "run_times": {"relaxation_and_ground_state": ["The learned potential PET-MAD, first guess at the structure, which DFT may not use (12 atoms): 13 s on 4 vCPUs (AMD EPYC).", "r²SCAN single point, 3 runs (12 atoms): from 19 s (112 k-points, light settings) to 23 s (40 k-points, spin-polarised) on 4 vCPUs, summing to 63 s.", "r²SCAN single point, 8 runs (spin-polarised, light settings): from 11 s (12 atoms, 112 k-points) to 23 s (24 atoms, 56 k-points) on 16 vCPUs (AMD EPYC), summing to 2.4 min.", "r²SCAN relaxation, 2 runs (12 atoms): 18 s (140 k-points, 6 steps) and 34 s (324 k-points, 4 steps) on 16 vCPUs.", "r²SCAN single point with band energies (12 atoms, 168 k-points, bands at 222 k-points): 25 s on 16 vCPUs (AMD EPYC).", "Together these used 63 vCPU-minutes."]}}